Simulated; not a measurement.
{"formula": "Rh2HfSi", "space_group": "Cmcm", "property": "orbital make-up of the electronic states", "method": {"name": "r²SCAN, with Löwdin's projections of the states", "program": "our DFT code", "known_error": "In our tests on 61 crystals, our DFT code and VASP agreed within 0.05 eV on a centre and 1 point on a share nine times in ten, but another choice of orbitals often changes a share by 10 to 60% of itself, and typically moves a centre by 0.1 eV, or by 0.3 for an early metal's d and 0.7 for a metal's p."}, "notes": ["Our DFT code projects the states on free atoms' orbitals, made orthogonal by Löwdin's method, and our own script averages over energy, so counts and shares are approximate.", "A shell's centre is the mean energy of the middle 80% of its filled states, over all its element's atoms, and its marks are the means around their 10% and 90% points. Its count includes its share of the bonds, so a formally empty shell has one too.", "Energies are from the Fermi level, and states are counted down to −12 eV, or −17 for Hf 5d and Si 3p. A shell may have gaps between its marks, so its centre is a mean and needn't be a level. Weight in a distant band can pull a mark far out, and the centre too.", "Densities of states are of both spins, and are converged to about 5%, except beside narrow peaks and in dips. Those at the Fermi level are averaged over about 0.1 eV, so beside a steep edge they take in its tail.", "The rest of the states lies in shells that aren't named, such as most elements' outer s, or in no orbital, as between the atoms. Most metals' empty p shells aren't projected on, so their neighbours' counts and shares take in part of that weight.", "These states are calculated without spin–orbit coupling, which would split Hf 5d."], "caution": "The crystal's structure or ground state is in some doubt; see the notes after the results.", "structure": {"cell": {"a": 3.474, "b": 9.95, "c": 6.997}, "sites": [["Rh", "8f", 0, 0.1379, 0.0498], ["Hf", "4c", 0, 0.4522, 0.25], ["Si", "4c", 0, 0.732, 0.25]], "relaxed_in": "r²SCAN", "starting_structure": "a calculated one from the Open Quantum Materials Database"}, "values": {"filled_shells": {"Rh 4d": {"electrons_per_atom": 8.3, "centre_eV": -2.85, "lower_mark_eV": -5.0, "upper_mark_eV": -0.8}, "Hf 5d": {"electrons_per_atom": 2.9, "centre_eV": -2.67, "lower_mark_eV": -6.1, "upper_mark_eV": -0.4}, "Si 3p": {"electrons_per_atom": 2.7, "centre_eV": -4.28, "lower_mark_eV": -6.1, "upper_mark_eV": -1.1}}, "states_at_the_fermi_level_per_eV_per_atom": 0.53, "mean_states_per_eV_per_atom_in_ranges_from_the_fermi_level": {"−1.5 to 0 eV": 0.91, "−0.3 to 0 eV": 0.77, "0 to 0.3 eV": 0.34, "0 to 1.5 eV": 0.36}, "shares_at_the_fermi_level_percent": {"Rh 4d": 45, "Hf 5d": 28, "Si 3p": 11, "the rest": 16}, "states_at_the_fermi_level_per_eV_per_atom_of_its_element": {"Rh 4d": 0.47, "Hf 5d": 0.58, "Si 3p": 0.24}}, "ground_state": {"method": "r²SCAN", "program": "our DFT code", "energy_above_hull_meV_per_atom": 20, "magnetic_order": "none"}, "notes_on_the_results": {"notes": ["Within 1.5 eV of the Fermi level the density of states, per eV and atom and averaged over about 0.1 eV, is highest (1.22) at −1.20 eV. Within 1.5 eV of the Fermi level it is lowest (0.24) at +0.55 eV.", "The remaining notes are on the crystal's structure and ground state.", "Learned potentials relaxed some other structures of this formula and put them higher, and DFT didn't calculate them, so one may still be lower."]}, "run_times": {"this_property": ["Our DFT code, r²SCAN single point with density of states (8 atoms, 605 k-points, 4,000-point k-mesh for the density of states): 31 s on 16 vCPUs (AMD EPYC)."]}}